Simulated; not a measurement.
{"formula": "La6IrO12", "space_group": "R-3", "property": "band gap", "method": {"name": "HSE06, without phonons or spin–orbit coupling", "program": "dft", "known_error": "In our one test on a magnet of a 4d or 5d metal HSE06's gap was about 2 eV wider than the measured one, and in 44 magnetic insulators of 3d metals it missed by 0.7 eV on average."}, "notes": ["Whether the gap is direct is judged in the zone of the magnetic cell, which is twice as large as the crystal's primitive cell and folds its bands.", "Spin–orbit coupling, which is left out, may change this gap.", "The remaining notes are on the crystal's structure and ground state.", "The magnetic orders were compared without spin–orbit coupling, which is strong on Ir, and can change which is lowest.", "r²SCAN can choose the wrong magnetic order, or give one to a crystal that really has none."], "caution": "The crystal's structure or ground state is in some doubt; see the notes after the results.", "structure": {"cell": {"a": 10.309, "c": 9.925}, "sites": [["La", "18f", 0.0478, 0.2556, 0.6489], ["Ir", "3a", 0, 0, 0], ["O", "18f", 0.0375, 0.2279, 0.405], ["O", "18f", 0.042, 0.1771, 0.8941]], "relaxed_in": "r²SCAN", "starting_structure": "a calculated one from the Alexandria database"}, "values": {"band_gap_eV": 2.34, "gap_type": "direct", "least_direct_gap_eV": 2.34, "band_gap_with_spin_orbit_eV": null}, "ground_state": {"method": "r²SCAN", "program": "dft", "energy_above_hull_meV_per_atom": 0, "band_gap_eV": 1.21, "band_gap_with_spin_orbit_eV": 0.96, "magnetic_order": "antiferromagnetic"}, "notes_on_the_results": {"notes": ["HSE06 with spin–orbit coupling isn't set up here for magnets. The change that the coupling makes in r²SCAN would leave a gap of 2.08 eV, but what it does to this partly filled shell there needn't hold in HSE06.", "The remaining notes are on the crystal's structure and ground state.", "The ground state's band edges weren't searched for again with spin–orbit coupling, so its gap with that may be too wide."]}, "run_times": {"this_property": ["HSE06 single point with band energies (38 atoms, 3×3×3 k-mesh, bands at 2 k-points, spin-polarised): 9.2 min on 32 vCPUs (Intel Xeon)."]}}